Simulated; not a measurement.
{"material": "Fm-3m ThGe(100) on Pm-3m PrB₆(111)", "family": "joints between two conductors", "design": {"substrate": "PrB6", "film": "ThGe", "fit": 1}, "method": "One abrupt interface between two stoichiometric slabs in vacuum, at 0 K, with the film strained to the substrate. Indices are on the axes of each space group's standard setting. Each crystal was relaxed beforehand in r²SCAN+rVV10 in VASP. The learned potential PET-MAD ranked its faces and endings, and with D3 chose the arrangement, and but for magnetic metals and some other magnets set the film's thinning and inner displacements and each slab's far face, which DFT holds as they are. r²SCAN+rVV10 in our DFT code (PAW, 480 eV, dipole correction) relaxed up to 6 Å on each side of the interface, and the same atoms of each slab alone, for up to three pairs of endings. The values are those of the pair with the highest work of separation less the cost of its two cuts, which is the potential's less what the bare slabs gain in DFT.", "check_against_measurements": {"summary": "The works were compared with published values for 30 pairs. The 6 pairs of solid elements, whose values rest on estimated surface energies, were 0.27 J/m² off (root mean square), but the 24 of a metal on a carbide, nitride or boride, mostly measured as liquid drops and then raised by 28% (the median by which the solid metals' calculated surface energies exceed their liquids' measured surface tensions), were 1.3 J/m² too high on average, and their differences hardly beat predicting none (1.15 against 1.26 J/m²). The work functions of 41 faces, nearly all of elements, were 0.31 eV off, and 0.11 eV too low on average. Works between other compounds, and the distance, are unchecked. About a fifth of the library was added after this comparison: most of its magnets, ordered alloys and semimetals, every crystal of over 24 atoms, and those with Pr, Nd or a noble gas.", "properties": {"work of separation": {"bar": "missed, with an error in a change of 1.18 J/m², against a bar of 0.45 and 1.44 for predicting no change", "least_change_taken_as_resolved": "1.45 J/m²"}, "contact potential": {"bar": "missed, with an error in a change of 0.41 eV, against a bar of 0.30 and 0.82 for predicting no change", "least_change_taken_as_resolved": "0.45 eV"}}}, "warnings": ["The 4f electrons of Pr are held in the core, as for a trivalent atom, by pslibrary's PAW files with an added f projector that was set by agreement with VASP.", "Nothing tests how far the two crystals would react in time, or whether this interface could be grown. Other faces, endings or oxygen contents can give very different values."], "substrate": {"formula": "PrB6", "space_group": "Pm-3m", "lattice_lengths_A": [4.135, 4.135, 4.135], "face": "(111)", "cells_in_the_ending": 1, "outer_planes_before_relaxing": "B₃, Pr at 0.5 Å, B₃ at 1.0 Å, B₃ at 2.4 Å", "on_the_relaxed_bare_face": "each element's outermost atom lies at a depth of 0.0 Å for B and 0.5 Å for Pr", "bare_work_function_eV": 4.08}, "film": {"formula": "ThGe", "space_group": "Fm-3m", "lattice_lengths_A": [6.074, 6.074, 6.074], "face": "(100)", "cells_in_the_ending": 1, "outer_planes_before_relaxing": "ThGe, ThGe at 3.0 Å", "on_the_relaxed_bare_face": "each element's outermost atom lies at a depth of 0.0 Å for Ge and 0.2 Å for Th", "note": "The lattice lengths are the unstrained crystal's, and the bare levels the strained film's.", "bare_work_function_eV": 3.88}, "fit": "5 cells of ThGe(100) on 3 of PrB₆(111), with [001] along [10-1], in 88.8 Å² and 145 atoms; the film is strained by +0.1% and −3.7% in the plane and +0.5% along its normal", "values": {"work_of_separation_J_per_m2": 1.53, "shortest_distance_across_A": 2.2, "contact_potential_eV": -0.2}, "standard_errors": {}, "definitions": {"work_of_separation_J_per_m2": "The energy to part the interface into two relaxed slabs, with the film still strained.", "shortest_distance_across_A": "The shortest distance between an atom of the substrate and one of the film.", "contact_potential_eV": "The film's work function less the substrate's, on the bare faces that join."}, "search": ["the learned potential PET-MAD, with D3's dispersion, relaxed 32 placings, and has a work of separation of 1.65 J/m² for this one", "PrB₆ ends, before relaxing and in one cell of its face, in B₃, Pr at 0.5 Å, B₃ at 1.0 Å, B₃ at 2.4 Å", "ThGe ends, before relaxing and in one cell of its face, in ThGe, ThGe at 3.0 Å", "the potential has no spin, and was given La in place of Pr"], "other_endings": [], "bonding": "shortest distance across 2.20 Å (Ge–B, the film's atom first); contacts within 1.17 times their covalent radii and 0.7 Å of both atoms' shortest: Ge–B 5.6 per nm² at 2.20–2.38 Å, Th–B 12.4 per nm² at 2.57–3.35 Å, Ge–Pr 2.3 per nm² at 3.00–3.40 Å, Th–Pr 1.1 per nm² at 3.39 Å", "structure": {"cell_A": [[5.848, 0.0, 0.0], [-2.924, 15.193, 0.0], [0.0, 0.0, 35.84]], "symbols": "B B B Pr B B B B B B Pr B B B B B B Pr B B B B B B Pr B B B B B B Pr B B B B B B Pr B B B B B B Pr B B B B B B Pr B B B B B B Pr B B B B B B Pr B B B B B B Pr B B B B B B Pr B B B B B B Pr B B B B B B Pr B B B B B B Pr B B B Th Ge Th Ge Th Ge Th Ge Th Ge Th Ge Th Ge Th Ge Th Ge Th Ge Th Ge Th Ge Th Ge Th Ge Th Ge Th Ge Th Ge Th Ge Th Ge Th Ge", "substrate_atoms": 105, "positions_from_the_learned_potential_A": [[5.04, 0.46, 7.02], [2.93, 4.14, 7.02], [0.81, 0.46, 7.02], [-0.01, 3.38, 7.43], [3.78, 1.19, 7.76], [2.92, 2.68, 7.75], [2.06, 1.19, 7.76], [2.06, 2.19, 9.24], [2.92, 0.69, 9.24], [3.79, 2.19, 9.24], [-2.92, 15.19, 9.79], [0.88, 2.87, 10.21], [-0.0, 4.39, 10.21], [4.97, 2.87, 10.21], [4.97, 3.88, 11.66], [0.0, 2.37, 11.66], [0.87, 3.88, 11.65], [2.92, 1.69, 12.17], [3.8, 4.55, 12.65], [-0.02, 1.02, 12.65], [2.05, 4.55, 12.64], [4.94, 0.5, 14.09], [2.9, 4.05, 14.08], [0.85, 0.5, 14.08], [-0.03, 3.36, 14.65], [3.75, 1.17, 15.11], [2.86, 2.69, 15.1], [2.01, 1.17, 15.1], [1.96, 2.18, 16.56], [2.88, 0.66, 16.59], [3.71, 2.2, 16.56], [2.91, 15.17, 16.79], [0.74, 2.88, 17.51], [-0.09, 4.28, 17.21], [4.84, 2.91, 17.55], [2.12, 5.53, 7.02], [0.0, 9.2, 7.02], [3.73, 5.53, 7.02], [2.92, 8.44, 7.43], [0.86, 6.26, 7.76], [0.0, 7.74, 7.75], [-0.86, 6.26, 7.76], [-0.87, 7.26, 9.24], [-0.0, 5.75, 9.24], [0.87, 7.25, 9.24], [2.93, 5.06, 9.79], [3.8, 7.94, 10.21], [2.92, 9.46, 10.21], [2.04, 7.94, 10.21], [2.05, 8.95, 11.66], [2.92, 7.43, 11.66], [3.8, 8.95, 11.65], [0.0, 6.75, 12.17], [0.89, 9.63, 12.63], [2.92, 6.07, 12.64], [-0.87, 9.63, 12.64], [2.02, 5.57, 14.05], [0.03, 9.12, 14.05], [3.78, 5.58, 14.07], [2.98, 8.45, 14.63], [0.85, 6.25, 15.01], [0.02, 7.76, 15.02], [-0.89, 6.29, 15.05], [-0.82, 7.31, 16.51], [-0.02, 5.74, 16.48], [0.95, 7.24, 16.47], [2.87, 5.1, 16.83], [3.89, 8.01, 17.58], [2.88, 9.5, 17.57], [2.22, 7.99, 17.22], [-0.81, 10.59, 7.02], [2.93, 14.26, 7.02], [0.81, 10.59, 7.02], [-0.01, 13.5, 7.43], [-2.06, 11.32, 7.76], [2.92, 12.81, 7.75], [2.06, 11.32, 7.76], [2.06, 12.32, 9.24], [2.92, 10.82, 9.24], [-2.06, 12.32, 9.24], [0.0, 10.12, 9.79], [0.88, 13.0, 10.21], [-0.0, 14.52, 10.21], [-0.88, 13.0, 10.21], [-0.87, 14.01, 11.66], [0.0, 12.5, 11.66], [0.87, 14.01, 11.65], [2.92, 11.82, 12.17], [-2.06, 14.7, 12.65], [0.01, 11.15, 12.64], [2.03, 14.69, 12.65], [-0.84, 10.64, 14.08], [2.92, 14.17, 14.06], [0.92, 10.64, 14.05], [-0.01, 13.48, 14.71], [-2.0, 11.32, 15.08], [2.95, 12.82, 15.04], [2.11, 11.31, 15.03], [2.06, 12.34, 16.48], [2.96, 10.83, 16.53], [-2.03, 12.32, 16.55], [0.18, 10.04, 16.79], [0.84, 13.0, 17.35], [0.07, 14.49, 17.59], [-0.82, 12.94, 17.54], [-0.71, 13.87, 28.63], [2.22, 13.87, 28.82], [2.21, 13.87, 25.67], [-0.72, 13.87, 25.69], [-0.77, 13.86, 22.68], [2.15, 13.87, 22.64], [1.95, 13.67, 19.74], [-1.01, 14.03, 19.45], [2.21, 4.75, 28.63], [-0.71, 4.75, 28.82], [-0.71, 4.75, 25.67], [2.21, 4.75, 25.69], [2.27, 4.75, 22.74], [-0.65, 4.75, 22.68], [-0.44, 4.77, 19.71], [2.48, 4.79, 19.8], [5.14, 1.71, 28.63], [2.22, 1.71, 28.82], [2.21, 1.71, 25.67], [5.13, 1.71, 25.69], [5.22, 1.73, 22.65], [2.3, 1.69, 22.47], [2.69, 1.8, 19.31], [-0.26, 1.77, 19.31], [2.21, 10.83, 28.63], [-0.71, 10.83, 28.82], [-0.71, 10.83, 25.67], [2.21, 10.83, 25.69], [2.12, 10.81, 22.69], [-0.8, 10.85, 22.64], [-0.97, 10.9, 19.74], [2.0, 10.68, 19.45], [-0.71, 7.79, 28.63], [2.22, 7.79, 28.82], [2.21, 7.79, 25.67], [-0.72, 7.79, 25.69], [-0.77, 7.81, 22.69], [2.16, 7.81, 22.74], [2.16, 7.76, 19.82], [-0.79, 7.86, 19.46]], "relaxed_positions_A": [[5.04, 0.46, 7.02], [2.93, 4.14, 7.02], [0.81, 0.46, 7.02], [-0.01, 3.38, 7.43], [3.78, 1.19, 7.76], [2.92, 2.68, 7.75], [2.06, 1.19, 7.76], [2.06, 2.19, 9.24], [2.92, 0.69, 9.24], [3.79, 2.19, 9.24], [-2.92, 15.19, 9.79], [0.88, 2.87, 10.21], [-0.0, 4.39, 10.21], [4.97, 2.87, 10.21], [4.97, 3.88, 11.66], [0.0, 2.37, 11.66], [0.87, 3.88, 11.65], [2.92, 1.69, 12.17], [3.8, 4.54, 12.63], [-0.01, 1.03, 12.64], [2.05, 4.54, 12.61], [4.94, 0.51, 14.07], [2.9, 4.04, 14.07], [0.86, 0.5, 14.07], [-0.05, 3.35, 14.61], [3.77, 1.17, 15.09], [2.88, 2.7, 15.08], [2.01, 1.16, 15.08], [1.96, 2.18, 16.53], [2.89, 0.64, 16.54], [3.73, 2.21, 16.54], [2.91, 15.19, 16.78], [0.76, 2.88, 17.5], [-0.07, 4.28, 17.2], [4.83, 2.93, 17.57], [2.12, 5.53, 7.02], [0.0, 9.2, 7.02], [3.73, 5.53, 7.02], [2.92, 8.44, 7.43], [0.86, 6.26, 7.76], [0.0, 7.74, 7.75], [-0.86, 6.26, 7.76], [-0.87, 7.26, 9.24], [-0.0, 5.75, 9.24], [0.87, 7.25, 9.24], [2.93, 5.06, 9.79], [3.8, 7.94, 10.21], [2.92, 9.46, 10.21], [2.04, 7.94, 10.21], [2.05, 8.95, 11.66], [2.92, 7.43, 11.66], [3.8, 8.95, 11.65], [0.0, 6.75, 12.17], [0.89, 9.63, 12.61], [2.92, 6.07, 12.61], [-0.87, 9.63, 12.62], [2.02, 5.56, 14.03], [0.03, 9.12, 14.04], [3.78, 5.57, 14.06], [2.98, 8.44, 14.55], [0.85, 6.23, 14.98], [0.01, 7.76, 14.99], [-0.9, 6.27, 15.02], [-0.82, 7.29, 16.48], [-0.02, 5.73, 16.45], [0.94, 7.23, 16.42], [2.84, 5.1, 16.84], [3.9, 7.99, 17.53], [2.95, 9.44, 17.39], [2.21, 7.97, 17.2], [-0.81, 10.59, 7.02], [2.93, 14.26, 7.02], [0.81, 10.59, 7.02], [-0.01, 13.5, 7.43], [-2.06, 11.32, 7.76], [2.92, 12.81, 7.75], [2.06, 11.32, 7.76], [2.06, 12.32, 9.24], [2.92, 10.82, 9.24], [-2.06, 12.32, 9.24], [0.0, 10.12, 9.79], [0.88, 13.0, 10.21], [-0.0, 14.52, 10.21], [-0.88, 13.0, 10.21], [-0.87, 14.01, 11.66], [0.0, 12.5, 11.66], [0.87, 14.01, 11.65], [2.92, 11.82, 12.17], [-2.05, 14.69, 12.63], [0.01, 11.15, 12.61], [2.03, 14.69, 12.63], [-0.84, 10.65, 14.06], [2.91, 14.18, 14.05], [0.92, 10.64, 14.04], [-0.0, 13.49, 14.63], [-2.0, 11.32, 15.04], [2.94, 12.84, 15.02], [2.1, 11.31, 15.0], [2.07, 12.32, 16.46], [2.98, 10.82, 16.47], [-2.02, 12.33, 16.49], [0.27, 9.98, 16.8], [0.86, 12.97, 17.36], [0.08, 14.48, 17.56], [-0.8, 12.95, 17.48], [-0.74, 13.92, 28.68], [2.19, 13.92, 28.88], [2.18, 13.92, 25.72], [-0.74, 13.93, 25.74], [-0.77, 13.94, 22.69], [2.15, 13.94, 22.74], [1.87, 13.82, 19.84], [-1.1, 14.08, 19.37], [2.19, 4.81, 28.68], [-0.74, 4.81, 28.88], [-0.74, 4.81, 25.72], [2.18, 4.81, 25.74], [2.29, 4.78, 22.73], [-0.63, 4.79, 22.72], [-0.38, 4.82, 19.69], [2.55, 4.88, 19.82], [5.11, 1.77, 28.68], [2.19, 1.77, 28.88], [2.18, 1.77, 25.72], [5.11, 1.77, 25.74], [5.19, 1.78, 22.66], [2.26, 1.75, 22.54], [2.67, 1.88, 19.31], [-0.28, 1.79, 19.34], [2.19, 10.88, 28.68], [-0.74, 10.89, 28.88], [-0.74, 10.88, 25.72], [2.18, 10.89, 25.74], [2.09, 10.88, 22.72], [-0.83, 10.9, 22.71], [-1.06, 10.94, 19.76], [1.88, 10.84, 19.66], [-0.74, 7.84, 28.68], [2.19, 7.85, 28.88], [2.18, 7.85, 25.72], [-0.74, 7.85, 25.74], [-0.78, 7.85, 22.71], [2.14, 7.85, 22.77], [2.16, 7.87, 19.79], [-0.78, 7.93, 19.54]], "largest_force_eV_per_A": 0.07}, "run_times": ["structure search with the learned potential PET-MAD and D3 (145 atoms): 230 s on 16 vCPUs (AMD EPYC).", "r²SCAN+rVV10 relaxation of a slab in our DFT code, 3 runs (40 to 145 atoms): 131 to 662 s each on 16 vCPUs (Intel Xeon).", "r²SCAN+rVV10 single point of a slab in our DFT code, 3 runs (40 to 145 atoms): 59 to 288 s each on 16 vCPUs (Intel Xeon)."]}